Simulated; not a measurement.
{"material": "amorphous SiO₂/largely crystalline HfO₂ with an oxide layer of 75% V and 25% Mg", "family": "dipole layers between amorphous silica and largely crystalline hafnia", "design": {"dopant": "Mg", "codopant": "V", "share": 75}, "added_cations_1e14_per_cm2": {"Mg": 1.81, "V": 5.44}, "method": "Learned potentials made this structure. NEP89 quenched the two films, and PET-MAD relaxed them, and then, with every mass set to 25 u, melted the middle of the stack at 5000 K, held it at 3200 K for 4.5 ps, cooled it to 1400 K in 9 ps and then to 100 K, and relaxed it. r²SCAN at 500 eV (PAW, Γ point, dipole correction) then relaxed it for up to 12 steps, towards 0.12 eV/Å. Atoms tagged 0 stayed where the potentials put them, and those tagged 2 moved as one body. The undoped stacks' and crystalline oxides' values were calculated beforehand in the DFT code, with the same PAW files. A threshold shift is the vacuum step of a blank, which is the same stack with a layer of HfO₂, less this stack's.", "check_against_measurements": "This method missed its check: for six elements, differences between mean shifts were 0.32 V off, where 0.25 was allowed and predicting no change gives 0.44. That supports a large change's direction, and not its size. The other quantities are unchecked. No measured shift was compared for V.", "limits": "There is no silicon channel, gate metal or fixed charge, and the layer was put at the interface by hand. The potentials have no explicit long-range electrostatics. PET-MAD's energies favour large dipoles more than r²SCAN's do, so it probably exaggerates differences between layers. The slab's free faces can set its gap. The melt's height is fixed by an assumed volume for each oxide, which the added thickness mostly repeats.", "note": "This is one small glass. Its step scatters from glass to glass by 0.6 to 1.2 V, depending on the layer, so only the mean of many is a prediction. A state's shares are as the DFT code divides it among the atoms, and another division would give other shares.", "zero_of_the_shifts": "The blank only adds HfO₂ to HfO₂, which should shift nothing, yet its vacuum step lies 0.26 ± 0.05 V from that of the stack with no layer, for an unknown cause. So the zero of these shifts is unsure by about that much, and those from the blank were mostly more negative than the measured ones. This layer's mean shift is negative from the blank and positive from the stack with no layer, so the calculation doesn't show which way it moves a threshold.", "threshold_shift_of_all_cells_V": {"mean": -0.154, "standard_error": 0.07, "cells": 122, "mean_from_the_stack_with_no_layer": 0.121}, "r2SCAN": {"vacuum_step_hafnia_less_silica_eV": -1.291, "slab_gap_eV": 2.097, "highest_filled_state_shares": {"O": 0.95, "Si": 0.0, "Hf": 0.05, "Mg": 0.0, "V": 0.0}, "lowest_empty_state_shares": {"O": 0.27, "Si": 0.0, "Hf": 0.02, "Mg": 0.0, "V": 0.7}, "threshold_shift_V": 0.495, "largest_force_left_eV_per_angstrom": 0.101, "dopants": {"Mg": {"effective_coordination_number": 3.89, "oxygen_bond_angstrom": 1.997, "share_of_its_oxygens_on_Si": 0.67, "share_of_its_oxygens_on_Hf": 0.17}, "V": {"effective_coordination_number": 3.75, "oxygen_bond_angstrom": 1.706, "share_of_its_oxygens_on_Si": 0.22, "share_of_its_oxygens_on_Hf": 0.74}}, "Si_O_Si_bridges": 43, "oxygens_on_one_Si": 11, "O_O_bonds": 0}, "structure_from_the_learned_potentials": {"cell_angstrom": [10.5, 10.5, 29.0], "elements": "O Si O O Si O O O Si O O O Si Si O O Si O O Si Si Si O O O O O O O Si Si O O Si O Si Si O Si O O O O O O O Si O O Si O Si O Si O Si O O O Si O O O Si O O Si Si O O O O O O Hf O O Hf O Hf O Hf O O Hf O O O O O O Hf O O Hf Hf O O Hf O Hf O O O O O O Hf Hf Hf O Hf O Hf Hf O Hf O O O O Hf O O O Hf Hf O O Hf O O O Hf O O Hf O O O Hf O O O O O O O Mg V O O O O V O V O V O O V Mg V O O O O O", "tags": "1110100111100111100000000110110111001101000010001111101001101001000010112221222212112121221121211111221121111122211211221122122112221211122212211111111111111111111111111", "positions_angstrom": [[8.818, 8.323, 10.521], [8.586, 1.37, 17.744], [5.163, 5.346, 9.156], [5.727, 4.44, 7.096], [5.246, 8.777, 10.997], [9.86, 3.636, 5.697], [4.069, 10.345, 7.435], [6.784, 6.038, 13.976], [0.712, 0.968, 11.635], [6.835, 3.656, 9.444], [5.626, 7.647, 12.091], [3.89, 1.062, 5.093], [5.192, 7.603, 5.881], [6.966, 0.027, 9.386], [0.722, 4.949, 9.781], [2.956, 6.303, 9.195], [1.371, 6.343, 9.193], [2.062, 2.992, 5.445], [9.553, 6.292, 5.855], [6.739, 4.906, 8.254], [4.602, 10.347, 5.89], [10.162, 10.208, 6.323], [0.714, 2.523, 7.633], [4.682, 3.587, 5.009], [3.867, 2.398, 7.351], [4.262, 6.837, 14.086], [0.203, 9.924, 11.553], [0.279, 1.008, 5.525], [8.913, 2.36, 8.41], [8.402, 7.165, 9.416], [3.622, 2.554, 5.732], [0.828, 7.563, 10.206], [4.57, 2.339, 11.693], [5.456, 6.36, 13.078], [6.201, 0.14, 6.058], [4.479, 6.776, 8.724], [10.293, 8.383, 11.214], [0.434, 1.528, 10.121], [4.22, 1.172, 8.377], [3.316, 1.256, 9.679], [7.399, 4.626, 5.121], [4.439, 8.884, 5.183], [8.222, 4.952, 7.568], [5.248, 6.187, 5.086], [5.771, 1.022, 8.861], [1.017, 6.368, 7.562], [5.783, 4.693, 5.504], [9.318, 7.638, 8.19], [8.843, 5.854, 10.26], [9.916, 4.783, 10.739], [4.343, 10.041, 11.481], [3.706, 1.02, 11.26], [10.0, 1.753, 17.044], [8.778, 4.847, 6.021], [6.596, 9.487, 10.527], [7.301, 9.563, 6.56], [8.658, 9.953, 5.782], [2.286, 1.007, 11.999], [10.202, 7.693, 12.708], [10.303, 7.266, 6.946], [7.806, 1.14, 10.258], [10.142, 0.188, 7.877], [4.367, 7.405, 7.251], [8.098, 2.651, 9.749], [7.586, 9.566, 8.163], [0.325, 8.695, 6.292], [10.347, 1.604, 8.644], [0.586, 2.57, 6.017], [9.08, 3.386, 10.774], [6.732, 8.081, 6.158], [6.998, 6.636, 8.787], [4.651, 8.057, 9.702], [8.685, 9.418, 21.977], [5.185, 6.695, 22.176], [1.686, 8.169, 23.562], [3.167, 9.3, 13.907], [3.427, 1.773, 23.986], [10.432, 0.332, 22.456], [5.178, 4.165, 21.98], [10.432, 5.581, 22.463], [7.077, 5.482, 20.356], [5.187, 8.168, 23.567], [3.264, 5.306, 20.404], [0.149, 2.005, 12.757], [6.933, 0.331, 22.463], [6.101, 2.282, 14.493], [6.931, 1.77, 23.991], [6.869, 0.011, 20.392], [10.435, 9.464, 23.929], [1.683, 6.694, 22.174], [9.684, 5.741, 14.699], [8.004, 3.664, 19.907], [1.682, 1.445, 22.17], [3.373, 8.648, 16.455], [8.679, 2.917, 23.567], [1.446, 9.144, 19.839], [8.201, 8.072, 14.787], [7.57, 8.152, 19.561], [5.402, 3.298, 17.13], [8.806, 4.612, 18.513], [1.68, 2.917, 23.563], [6.938, 9.464, 23.939], [10.348, 5.679, 20.365], [4.197, 4.591, 17.952], [3.435, 7.025, 23.986], [8.789, 2.947, 14.474], [3.575, 9.954, 19.669], [3.651, 10.358, 17.664], [8.706, 9.84, 19.855], [1.526, 7.71, 17.052], [10.432, 1.77, 23.987], [3.433, 5.582, 22.461], [8.684, 6.695, 22.175], [0.011, 3.722, 13.746], [1.497, 5.44, 19.382], [8.682, 1.448, 22.174], [8.952, 6.628, 18.892], [1.592, 9.62, 17.906], [3.437, 9.467, 23.938], [10.436, 7.022, 23.99], [8.612, 1.759, 19.293], [7.079, 9.106, 16.355], [5.19, 9.415, 21.981], [5.183, 1.444, 22.177], [2.071, 4.647, 13.648], [8.686, 8.168, 23.564], [6.932, 5.58, 22.464], [5.618, 9.532, 17.839], [0.346, 8.124, 15.465], [3.432, 0.331, 22.46], [6.923, 4.213, 23.941], [1.689, 9.416, 21.976], [0.055, 0.106, 20.357], [5.179, 2.919, 23.566], [6.204, 3.429, 19.037], [6.773, 4.757, 16.344], [5.621, 8.909, 19.788], [8.674, 4.167, 21.983], [6.937, 7.021, 23.991], [1.68, 4.166, 21.98], [5.085, 5.204, 19.643], [10.425, 4.213, 23.937], [3.428, 4.216, 23.938], [5.565, 9.498, 15.026], [1.16, 3.559, 15.667], [5.906, 7.262, 16.147], [5.109, 4.952, 12.347], [4.651, 1.511, 17.256], [5.123, 4.044, 10.615], [4.161, 8.5, 14.833], [0.314, 6.264, 17.824], [8.352, 10.251, 17.736], [10.101, 8.298, 19.441], [5.085, 7.116, 19.307], [2.6, 4.661, 15.213], [2.152, 7.371, 19.09], [7.162, 6.26, 15.736], [7.433, 2.18, 16.896], [9.734, 7.394, 14.38], [1.302, 3.551, 18.51], [2.414, 6.098, 16.056], [7.595, 1.904, 15.094], [4.814, 3.3, 13.417], [1.036, 2.572, 17.176], [10.348, 4.918, 12.263], [2.187, 1.43, 17.108], [8.17, 7.181, 17.075], [7.901, 0.257, 15.154], [4.104, 3.833, 15.268]]}, "structure_after_r2SCAN": {"cell_angstrom": [10.5, 10.5, 29.0], "elements": "O Si O O Si O O O Si O O O Si Si O O Si O O Si Si Si O O O O O O O Si Si O O Si O Si Si O Si O O O O O O O Si O O Si O Si O Si O Si O O O Si O O O Si O O Si Si O O O O O O Hf O O Hf O Hf O Hf O O Hf O O O O O O Hf O O Hf Hf O O Hf O Hf O O O O O O Hf Hf Hf O Hf O Hf Hf O Hf O O O O Hf O O O Hf Hf O O Hf O O O Hf O O Hf O O O Hf O O O O O O O Mg V O O O O V O V O V O O V Mg V O O O O O", "tags": "1110100111100111100000000110110111001101000010001111101001101001000010112221222212112121221121211111221121111122211211221122122112221211122212211111111111111111111111111", "positions_angstrom": [[8.794, 8.294, 10.52], [8.462, 1.074, 17.652], [5.156, 5.34, 9.147], [5.727, 4.44, 7.096], [5.256, 8.74, 11.003], [9.86, 3.636, 5.697], [4.069, 10.345, 7.435], [6.699, 5.843, 13.902], [0.698, 0.905, 11.622], [6.829, 3.642, 9.425], [5.639, 7.578, 12.07], [3.89, 1.062, 5.093], [5.192, 7.603, 5.881], [6.959, 0.019, 9.388], [0.742, 4.923, 9.768], [2.956, 6.325, 9.203], [1.374, 6.33, 9.188], [2.062, 2.992, 5.445], [9.553, 6.292, 5.855], [6.739, 4.906, 8.254], [4.602, 10.347, 5.89], [10.162, 10.208, 6.323], [0.714, 2.523, 7.633], [4.682, 3.587, 5.009], [3.867, 2.398, 7.351], [4.17, 6.693, 13.961], [0.192, 9.86, 11.561], [0.279, 1.008, 5.525], [8.907, 2.347, 8.389], [8.416, 7.132, 9.412], [3.622, 2.554, 5.732], [0.808, 7.529, 10.21], [4.573, 2.253, 11.628], [5.401, 6.246, 12.989], [6.201, 0.14, 6.058], [4.479, 6.776, 8.724], [10.268, 8.331, 11.213], [0.426, 1.486, 10.118], [4.22, 1.172, 8.377], [3.294, 1.182, 9.661], [7.399, 4.626, 5.121], [4.439, 8.884, 5.183], [8.222, 4.952, 7.568], [5.248, 6.187, 5.086], [5.766, 1.028, 8.871], [1.017, 6.368, 7.562], [5.783, 4.693, 5.504], [9.318, 7.638, 8.19], [8.869, 5.828, 10.257], [9.936, 4.744, 10.723], [4.312, 9.97, 11.495], [3.686, 0.944, 11.237], [9.874, 1.456, 16.942], [8.778, 4.847, 6.021], [6.587, 9.498, 10.549], [7.301, 9.563, 6.56], [8.658, 9.953, 5.782], [2.271, 0.958, 11.984], [10.14, 7.593, 12.686], [10.303, 7.266, 6.946], [7.803, 1.134, 10.249], [10.142, 0.188, 7.877], [4.367, 7.405, 7.251], [8.09, 2.637, 9.723], [7.586, 9.566, 8.163], [0.325, 8.695, 6.292], [10.347, 1.604, 8.644], [0.586, 2.57, 6.017], [9.082, 3.36, 10.741], [6.732, 8.081, 6.158], [7.007, 6.613, 8.8], [4.681, 8.054, 9.687], [8.517, 9.06, 21.896], [5.017, 6.338, 22.095], [1.518, 7.812, 23.48], [3.034, 9.142, 13.819], [3.259, 1.416, 23.904], [10.264, -0.025, 22.374], [5.01, 3.808, 21.898], [10.264, 5.224, 22.381], [6.924, 5.152, 20.271], [5.019, 7.811, 23.485], [3.111, 4.969, 20.314], [0.105, 1.916, 12.74], [6.765, -0.026, 22.382], [6.044, 2.047, 14.387], [6.763, 1.413, 23.91], [6.715, -0.319, 20.307], [10.267, 9.107, 23.848], [1.515, 6.337, 22.093], [9.592, 5.539, 14.63], [7.863, 3.357, 19.812], [1.514, 1.088, 22.088], [3.23, 8.403, 16.357], [8.511, 2.56, 23.485], [1.295, 8.841, 19.768], [8.091, 7.832, 14.742], [7.409, 7.824, 19.468], [5.291, 2.982, 17.03], [8.65, 4.304, 18.412], [1.512, 2.559, 23.482], [6.77, 9.107, 23.858], [10.171, 5.344, 20.283], [4.049, 4.242, 17.853], [3.267, 6.667, 23.904], [8.723, 2.742, 14.436], [3.432, 9.649, 19.605], [3.519, 10.073, 17.599], [8.545, 9.509, 19.773], [1.415, 7.413, 17.012], [10.264, 1.412, 23.906], [3.265, 5.224, 22.379], [8.516, 6.338, 22.094], [-0.074, 3.614, 13.741], [1.334, 5.128, 19.328], [8.514, 1.09, 22.092], [8.804, 6.314, 18.818], [1.456, 9.316, 17.84], [3.269, 9.11, 23.856], [10.268, 6.665, 23.909], [8.48, 1.456, 19.201], [6.934, 8.865, 16.27], [5.022, 9.058, 21.899], [5.015, 1.086, 22.096], [2.005, 4.474, 13.646], [8.518, 7.811, 23.482], [6.764, 5.223, 22.383], [5.474, 9.225, 17.773], [0.242, 7.884, 15.429], [3.264, -0.026, 22.378], [6.755, 3.856, 23.859], [1.521, 9.059, 21.895], [-0.111, -0.222, 20.279], [5.011, 2.562, 23.484], [6.074, 3.107, 18.936], [6.619, 4.503, 16.253], [5.459, 8.578, 19.71], [8.506, 3.81, 21.901], [6.769, 6.664, 23.91], [1.512, 3.808, 21.899], [4.922, 4.87, 19.544], [10.257, 3.856, 23.855], [3.26, 3.859, 23.856], [5.435, 9.303, 14.963], [1.096, 3.315, 15.648], [5.76, 7.022, 16.044], [5.046, 4.854, 12.246], [4.525, 1.201, 17.116], [5.064, 3.96, 10.531], [4.021, 8.32, 14.738], [0.191, 5.941, 17.746], [8.213, 9.954, 17.647], [9.957, 7.978, 19.341], [4.925, 6.783, 19.218], [2.54, 4.398, 15.199], [1.997, 7.062, 19.047], [7.027, 6.018, 15.68], [7.321, 1.887, 16.788], [9.634, 7.203, 14.326], [1.12, 3.223, 18.486], [2.385, 5.833, 16.057], [7.535, 1.646, 14.981], [4.831, 3.191, 13.341], [0.901, 2.282, 17.124], [10.364, 4.819, 12.249], [2.052, 1.141, 17.093], [8.029, 6.898, 17.0], [7.82, -0.004, 15.073], [4.054, 3.582, 15.175]]}, "run_times": ["melt and quench of 2 cells with the learned potential PET-MAD, 64 runs (169 atoms): 4,422 to 5,879 s each on 4 vCPUs (AMD EPYC).", "r²SCAN relaxation, 128 runs (169 atoms): 109 to 1,428 s each on 16 vCPUs (AMD EPYC, Intel Xeon).", "HSE06 single point, 4 runs (169 atoms): 686 to 1,022 s each on 16 vCPUs (AMD EPYC)."]}